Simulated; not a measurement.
{"formula": "Ba2Zr7O16", "space_group": "R-3", "property": "point defect", "of": {"defect": "Zr on Ba's site"}, "method": {"name": "HSE06 supercell at one k-point, with the atoms held where r²SCAN left them after a search in PBEsol, and corrected for its size", "program": "VASP 6.6.1, with our DFT code for the band gap and the permittivities, and pydefect 0.10.1 for the correction"}, "notes": ["Charges from +2 to 0 were calculated, in a supercell of 75 atoms whose images lie 9.8 Å apart. There, at one mean-value k-point, away from Γ, VASP relaxed ten defect structures with PBEsol, and then, with r²SCAN, the best at each charge that the defect held. A relaxation stops, often at its first step in the second functional, once it is predicted to gain under 4 meV more in the first or 8 meV in the second, and that gain is counted. One that runs out of steps may have up to 50 meV left. The size correction (after Kumagai and Oba) uses a static permittivity of 21 to 24 by axis.", "Where Zr has a partly filled d or f shell, its levels are less sure, since its structures and spins come from semilocal functionals, and a hybrid too can misplace such a shell.", "Only the nearest neighbours are listed, so longer bonds may be left out.", "The remaining notes are on the crystal's structure and ground state.", "The gap in r²SCAN is typically 20 to 30% too narrow, by our tests."], "caution": "Some of these results are doubtful; see the notes after them.", "structure": {"cell": {"a": 6.479, "c": 27.197}, "sites": [["Ba", "6c", 0, 0, 0.3337], ["Zr", "3a", 0, 0, 0], ["Zr", "18f", 0.0021, 0.3689, 0.8837], ["O", "6c", 0, 0, 0.2342], ["O", "6c", 0, 0, 0.4315], ["O", "18f", 0.0054, 0.2693, 0.9551], ["O", "18f", 0.0132, 0.2889, 0.1374]], "relaxed_in": "r²SCAN", "starting_structure": "a calculated one from the Materials Project"}, "values": {"host_band_gap_eV": 5.42, "stable_charges": [2, 1, 0], "further_charges_may_be_stable": true, "transition_levels": [{"charges": "+2/+1", "above_valence_band_eV": 4.67, "below_conduction_band_eV": 0.75}, {"charges": "+1/0", "above_valence_band_eV": null, "below_conduction_band_eV": null}]}, "ground_state": {"method": "r²SCAN", "program": "our DFT code", "energy_above_hull_meV_per_atom": 34, "magnetic_order": "none"}, "notes_on_the_results": {"notes": ["VASP then ran HSE06 on three of the defect's structures and on the perfect cell, with the atoms held. Those are the states that were stable in r²SCAN or might become so, with any other spin that lay lowest in PBEsol but that neither of the two could hold, and the hybrid hasn't tested any other charge. The valence-band top is the perfect cell's highest level, moved by r²SCAN's step from its k-point to the true top, and the gap of 5.4 eV is HSE06's by our DFT code.", "As the Fermi level rises through the gap, the defect's charge goes from +2 to +1, then 0. (+2/+1) lies 4.67 eV above the valence-band top and 0.75 eV below the conduction-band bottom. (+1/0) isn't settled: at a charge of 0, a further electron may well be held like the one before it, but this method can't show by how much. It isn't known whether the defect can turn negative.", "Counting from the valence-band top, the study from r²SCAN's energies, in the same gap, has (+2/+1) at 4.46 eV; (+1/0) not settled. That study's energy at a charge of +1 isn't plain r²SCAN's, whose self-interaction tends to spread a carrier. The trapped electron's energy is taken from its orbital, as calculated in the same structure without that carrier.", "At a charge of +2, it has 7 O at 2.18 to 2.35 Å, where Ba had 8 O at 2.66 to 2.71 Å (of which 1 O is now 3.24 Å away), and lies 0.3 Å off the site. At a charge of +1, with one unpaired electron and 86% of the atoms' spin on one Zr, it has 7 O at 2.28 to 2.53 Å, where Ba had 8 O at 2.66 to 2.71 Å (of which 1 O is now 3.10 Å away).", "With self-interaction taken out, the study in r²SCAN traps an electron 0.96 eV from the conduction-band bottom, at a charge of +1. Methods can differ by half an eV or more on such a carrier, even on one structure.", "HSE06 often makes so wide a gap too narrow, by a few tenths of an eV or, in the widest, by over 2 eV, so levels may lie further from one edge or both than is given, and one just inside the true gap may be missed."], "on_the_method": {"known_error": "This sort of defect wasn't checked systematically, but donors' levels deeper than 0.1 eV were 0.3 eV from measured ones on average, and anion vacancies' 0.5 eV."}}, "run_times": {"this_property": ["Our DFT code, r²SCAN single point (25 atoms, 32 k-points): 13 s on 4 vCPUs (Intel Xeon Platinum 8259CL).", "Our DFT code, HSE06 single point with band energies (25 atoms, 25 k-points, bands at 4 k-points): 82 s on 16 vCPUs (AMD EPYC).", "Our DFT code, r²SCAN single point with band energies (25 atoms, 81 k-points, bands at 4 k-points): 16 s on 4 vCPUs (AMD EPYC).", "Our DFT code, r²SCAN DFPT Γ-point phonons, permittivity and Born charges with their ground state (25 atoms, 32 k-points, further k-points of its own for the field's response): 55 s on 16 vCPUs (Intel Xeon).", "pydefect, finite-size charge corrections, 18 runs: 2 to 4 s each on 4 vCPUs, summing to 52 s.", "Its runs, timed or not, include those on the perfect crystal, and the semilocal search for the defect's structures."]}}